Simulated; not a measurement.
{"material": "amorphous SiO₂/largely crystalline HfO₂ with an oxide layer of 50% Ra and 50% Zr", "family": "dipole layers between amorphous silica and largely crystalline hafnia", "design": {"dopant": "Zr", "codopant": "Ra", "share": 50}, "added_cations_1e14_per_cm2": {"Ra": 3.63, "Zr": 3.63}, "method": "Learned potentials made this structure. NEP89 quenched the two films, and PET-MAD relaxed them, and then, with every mass set to 25 u, melted the middle of the stack at 5000 K, held it at 3200 K for 4.5 ps, cooled it to 1400 K in 9 ps and then to 100 K, and relaxed it. r²SCAN at 500 eV (PAW, Γ point, dipole correction) then relaxed it for up to 12 steps, towards 0.12 eV/Å. Atoms tagged 0 stayed where the potentials put them, and those tagged 2 moved as one body. The undoped stacks' and crystalline oxides' values were calculated beforehand in the DFT code, with the same PAW files. A threshold shift is the vacuum step of a blank, which is the same stack with a layer of HfO₂, less this stack's.", "check_against_measurements": "This method missed its check: for six elements, differences between mean shifts were 0.32 V off, where 0.25 was allowed and predicting no change gives 0.44. That supports a large change's direction, and not its size. The other quantities are unchecked. No measured shift was compared for Ra. No measured shift was compared for Zr.", "limits": "There is no silicon channel, gate metal or fixed charge, and the layer was put at the interface by hand. The potentials have no explicit long-range electrostatics. PET-MAD's energies favour large dipoles more than r²SCAN's do, so it probably exaggerates differences between layers. The slab's free faces can set its gap. The melt's height is fixed by an assumed volume for each oxide, which the added thickness mostly repeats.", "note": "This is one small glass. Its step scatters from glass to glass by 0.6 to 1.2 V, depending on the layer, so only the mean of many is a prediction. A state's shares are as the DFT code divides it among the atoms, and another division would give other shares.", "zero_of_the_shifts": "The blank only adds HfO₂ to HfO₂, which should shift nothing, yet its vacuum step lies 0.26 ± 0.05 V from that of the stack with no layer, for an unknown cause. So the zero of these shifts is unsure by about that much, and those from the blank were mostly more negative than the measured ones.", "threshold_shift_of_all_cells_V": {"mean": -0.737, "standard_error": 0.071, "cells": 128, "mean_from_the_stack_with_no_layer": -0.472}, "r2SCAN": {"vacuum_step_hafnia_less_silica_eV": -1.066, "slab_gap_eV": 4.257, "highest_filled_state_shares": {"O": 0.96, "Si": 0.0, "Hf": 0.04, "Zr": 0.0, "Ra": 0.0}, "lowest_empty_state_shares": {"O": 0.35, "Si": 0.01, "Hf": 0.2, "Zr": 0.4, "Ra": 0.03}, "threshold_shift_V": -0.351, "largest_force_left_eV_per_angstrom": 0.15, "dopants": {"Ra": {"effective_coordination_number": 8.17, "oxygen_bond_angstrom": 2.893, "share_of_its_oxygens_on_Si": 0.52, "share_of_its_oxygens_on_Hf": 0.59}, "Zr": {"effective_coordination_number": 5.42, "oxygen_bond_angstrom": 2.091, "share_of_its_oxygens_on_Si": 0.65, "share_of_its_oxygens_on_Hf": 0.35}}, "Si_O_Si_bridges": 40, "oxygens_on_one_Si": 16, "O_O_bonds": 0}, "structure_from_the_learned_potentials": {"cell_angstrom": [10.5, 10.5, 30.0], "elements": "O O O O O O Si O O O O O Si Si O O Si O O Si O O Si Si O O O Si O Si Si O O O O O Si O O O Si O O Si Si Si O Si Si Si Si Si O O Si Si O O O O O Si O O Si O O O O O O O Hf O Hf Hf O Hf Hf Hf O Hf O O O O O O O Hf Hf O Hf Hf O O O O Hf O O O Hf O O O O Hf O O O O O Hf O O O Hf Hf Hf O Hf O O O Hf Hf O O O O O O O O O O Hf Hf O O O Hf O O Zr O Zr O Ra O Zr Ra O O Ra O O O Zr Ra O O O", "tags": "11011101000011110100001111110101011001101010001011111001111110011000000121112121222212212121211121221121211211122111211112222122112212222121112211111111111111111111", "positions_angstrom": [[0.164, 5.658, 11.979], [8.271, 4.894, 15.482], [5.738, 10.232, 6.486], [8.926, 9.505, 13.156], [3.893, 5.235, 10.682], [4.478, 1.075, 10.905], [6.43, 6.566, 7.714], [9.745, 1.448, 13.858], [1.25, 0.537, 7.599], [0.655, 1.933, 5.479], [3.642, 8.702, 6.924], [6.142, 5.999, 9.236], [0.275, 0.136, 16.517], [4.884, 6.459, 10.204], [10.073, 1.25, 9.257], [6.391, 9.929, 11.76], [0.728, 7.141, 8.115], [2.271, 1.902, 9.615], [9.621, 7.134, 5.569], [8.644, 1.46, 8.454], [10.139, 5.967, 7.873], [3.02, 0.403, 5.806], [10.164, 10.432, 13.583], [6.096, 1.98, 14.616], [3.742, 9.831, 12.649], [9.088, 5.139, 9.976], [8.746, 7.351, 11.376], [3.452, 4.617, 12.136], [0.461, 9.756, 5.374], [2.214, 9.539, 11.95], [0.999, 1.764, 8.636], [5.324, 1.065, 13.547], [2.16, 6.698, 7.463], [0.518, 7.137, 9.774], [5.388, 7.258, 11.528], [4.944, 6.432, 7.0], [1.363, 0.512, 5.983], [8.028, 2.637, 9.439], [7.032, 3.068, 13.773], [7.773, 0.113, 8.227], [3.356, 0.691, 9.787], [8.379, 9.39, 6.057], [5.822, 8.408, 13.946], [7.14, 9.61, 7.114], [4.124, 10.233, 6.864], [3.674, 7.267, 7.635], [4.782, 3.698, 12.52], [10.28, 2.947, 6.464], [9.861, 6.393, 10.705], [5.08, 0.232, 12.172], [7.172, 5.981, 14.912], [8.566, 3.716, 10.54], [3.379, 5.773, 13.246], [0.056, 8.493, 7.52], [9.87, 8.713, 6.067], [6.327, 4.127, 12.718], [7.309, 1.358, 15.454], [0.161, 9.814, 15.061], [1.655, 0.926, 16.586], [6.445, 5.537, 13.506], [2.011, 3.81, 12.144], [9.252, 5.818, 6.516], [8.962, 2.128, 7.002], [2.142, 8.011, 12.395], [0.394, 4.07, 12.416], [9.746, 4.379, 5.873], [3.961, 7.389, 9.23], [6.796, 8.162, 7.778], [7.65, 5.815, 6.922], [4.055, 0.388, 8.357], [0.745, 3.134, 7.779], [2.473, 9.948, 10.401], [5.256, 6.612, 23.096], [10.33, 5.561, 18.893], [8.574, 2.199, 18.399], [8.51, 5.277, 17.646], [5.255, 2.728, 24.57], [5.783, 7.574, 19.372], [3.505, 4.024, 24.2], [3.726, 2.184, 20.182], [1.756, 2.728, 24.572], [7.007, 9.275, 24.197], [0.006, 0.245, 22.811], [7.005, 2.774, 22.615], [10.408, 1.601, 19.04], [5.258, 7.98, 24.567], [5.255, 10.42, 24.622], [7.126, 0.891, 18.696], [3.503, 2.773, 22.615], [3.54, 5.452, 20.337], [3.506, 9.274, 24.197], [8.798, 5.841, 21.131], [7.003, 4.024, 24.2], [10.44, 4.804, 20.738], [5.259, 9.13, 20.666], [8.061, 7.27, 14.47], [3.506, 0.246, 22.808], [7.078, 3.623, 17.701], [8.753, 6.61, 23.098], [0.009, 8.024, 22.611], [1.849, 1.156, 21.037], [8.753, 0.615, 20.993], [0.006, 9.272, 24.198], [2.341, 3.797, 19.996], [3.507, 5.496, 22.81], [7.389, 8.778, 19.341], [5.355, 1.263, 21.011], [1.755, 6.61, 23.095], [5.148, 8.205, 17.566], [9.475, 1.145, 16.587], [3.495, 7.537, 19.708], [8.756, 7.979, 24.568], [8.755, 10.421, 24.626], [6.877, 10.424, 20.427], [9.296, 7.088, 17.204], [5.061, 3.887, 20.514], [0.006, 2.772, 22.618], [0.182, 0.274, 20.42], [0.38, 7.625, 18.449], [5.16, 3.994, 17.174], [1.056, 8.986, 20.01], [5.257, 1.361, 23.097], [3.507, 8.023, 22.613], [1.755, 5.17, 24.623], [5.255, 5.17, 24.624], [6.948, 4.718, 20.705], [1.755, 1.36, 23.099], [8.757, 2.729, 24.572], [5.421, 6.303, 21.019], [4.441, 5.559, 18.496], [8.752, 5.17, 24.626], [7.004, 5.496, 22.81], [10.459, 3.961, 13.993], [7.009, 8.025, 22.612], [1.755, 7.978, 24.566], [7.008, 0.248, 22.809], [1.756, 10.419, 24.625], [3.242, 9.25, 20.607], [0.004, 4.024, 24.201], [3.588, 4.92, 16.183], [1.587, 6.065, 20.985], [3.462, 0.228, 19.322], [8.757, 1.361, 23.1], [0.003, 5.496, 22.812], [9.547, 3.565, 17.057], [3.804, 6.807, 16.762], [0.97, 10.359, 12.594], [8.966, 2.769, 15.103], [0.009, 9.456, 17.608], [4.014, 0.075, 16.705], [9.832, 3.215, 11.488], [7.354, 8.322, 12.573], [7.683, 9.186, 16.508], [8.608, 3.62, 19.919], [5.036, 2.639, 15.618], [0.43, 6.922, 14.462], [7.229, 4.046, 11.415], [6.111, 5.988, 16.161], [7.128, 5.922, 19.066], [4.085, 7.666, 13.286], [1.652, 3.493, 17.324], [3.334, 7.903, 15.164], [4.138, 2.628, 18.228], [1.835, 7.04, 17.363]]}, "structure_after_r2SCAN": {"cell_angstrom": [10.5, 10.5, 30.0], "elements": "O O O O O O Si O O O O O Si Si O O Si O O Si O O Si Si O O O Si O Si Si O O O O O Si O O O Si O O Si Si Si O Si Si Si Si Si O O Si Si O O O O O Si O O Si O O O O O O O Hf O Hf Hf O Hf Hf Hf O Hf O O O O O O O Hf Hf O Hf Hf O O O O Hf O O O Hf O O O O Hf O O O O O Hf O O O Hf Hf Hf O Hf O O O Hf Hf O O O O O O O O O O Hf Hf O O O Hf O O Zr O Zr O Ra O Zr Ra O O Ra O O O Zr Ra O O O", "tags": "11011101000011110100001111110101011001101010001011111001111110011000000121112121222212212121211121221121211211122111211112222122112212222121112211111111111111111111", "positions_angstrom": [[0.202, 5.571, 11.907], [8.478, 4.577, 15.016], [5.738, 10.232, 6.486], [8.926, 9.464, 13.075], [3.89, 5.178, 10.577], [4.459, 0.982, 10.906], [6.43, 6.566, 7.714], [10.122, 1.264, 13.72], [1.25, 0.537, 7.599], [0.655, 1.933, 5.479], [3.642, 8.702, 6.924], [6.142, 5.999, 9.236], [0.404, -0.087, 16.427], [4.873, 6.415, 10.173], [10.072, 1.257, 9.249], [6.411, 9.782, 11.553], [0.728, 7.141, 8.115], [2.255, 1.835, 9.635], [9.621, 7.134, 5.569], [8.644, 1.46, 8.454], [10.139, 5.967, 7.873], [3.02, 0.403, 5.806], [10.276, 10.19, 13.534], [6.31, 1.825, 14.351], [3.837, 9.612, 12.576], [9.206, 5.052, 9.872], [8.795, 7.304, 11.164], [3.469, 4.489, 12.001], [0.461, 9.756, 5.374], [2.344, 9.26, 11.857], [0.999, 1.764, 8.636], [5.421, 0.806, 13.48], [2.16, 6.698, 7.463], [0.599, 7.103, 9.758], [5.442, 7.12, 11.509], [4.944, 6.432, 7.0], [1.363, 0.512, 5.983], [7.994, 2.61, 9.43], [7.137, 2.825, 13.351], [7.773, 0.113, 8.227], [3.341, 0.623, 9.787], [8.379, 9.39, 6.057], [6.006, 8.241, 13.861], [7.14, 9.61, 7.114], [4.124, 10.233, 6.864], [3.674, 7.267, 7.635], [4.795, 3.536, 12.301], [10.28, 2.947, 6.464], [9.934, 6.312, 10.629], [5.124, 0.052, 12.072], [7.445, 5.78, 14.629], [8.566, 3.712, 10.491], [3.419, 5.555, 13.196], [0.056, 8.493, 7.52], [9.87, 8.713, 6.067], [6.315, 4.004, 12.554], [7.546, 1.226, 15.169], [0.13, 9.505, 15.04], [1.831, 0.597, 16.362], [6.325, 5.297, 13.543], [2.038, 3.69, 11.902], [9.252, 5.818, 6.516], [8.962, 2.128, 7.002], [2.374, 7.716, 12.229], [0.462, 3.975, 12.298], [9.746, 4.379, 5.873], [3.961, 7.389, 9.23], [6.796, 8.162, 7.778], [7.65, 5.815, 6.922], [4.055, 0.388, 8.357], [0.745, 3.134, 7.779], [2.513, 9.822, 10.345], [5.515, 6.138, 22.767], [10.494, 5.288, 18.624], [8.782, 1.995, 18.135], [8.571, 5.144, 17.212], [5.514, 2.254, 24.24], [6.043, 7.255, 19.098], [3.764, 3.55, 23.87], [3.965, 1.802, 19.836], [2.015, 2.254, 24.243], [7.266, 8.801, 23.868], [0.265, -0.229, 22.482], [7.264, 2.3, 22.286], [10.697, 1.599, 18.808], [5.517, 7.506, 24.238], [5.514, 9.946, 24.292], [7.393, 0.603, 18.398], [3.763, 2.299, 22.286], [3.782, 5.084, 20.081], [3.765, 8.8, 23.868], [9.058, 5.494, 20.816], [7.262, 3.55, 23.87], [10.642, 4.398, 20.39], [5.508, 8.771, 20.372], [8.299, 6.997, 14.029], [3.765, -0.228, 22.478], [7.261, 3.391, 17.556], [9.013, 6.136, 22.768], [0.268, 7.55, 22.282], [2.125, 0.686, 20.684], [9.062, 0.202, 20.62], [0.265, 8.798, 23.869], [2.627, 3.437, 19.67], [3.766, 5.022, 22.481], [7.669, 8.439, 19.041], [5.586, 0.867, 20.684], [2.014, 6.136, 22.766], [5.367, 7.983, 17.342], [9.677, 0.994, 16.417], [3.715, 7.2, 19.299], [9.015, 7.505, 24.239], [9.014, 9.947, 24.297], [7.149, 10.072, 20.086], [9.514, 6.929, 16.91], [5.31, 3.503, 20.203], [0.266, 2.298, 22.288], [0.43, -0.034, 19.863], [0.446, 7.315, 18.317], [5.343, 3.738, 16.996], [1.365, 8.606, 19.77], [5.516, 0.887, 22.768], [3.766, 7.549, 22.284], [2.014, 4.696, 24.293], [5.514, 4.696, 24.295], [7.191, 4.35, 20.377], [2.015, 0.886, 22.77], [9.016, 2.255, 24.243], [5.651, 5.939, 20.722], [4.788, 5.297, 18.294], [9.011, 4.696, 24.296], [7.263, 5.022, 22.48], [10.742, 3.808, 13.893], [7.268, 7.551, 22.283], [2.014, 7.504, 24.237], [7.267, -0.226, 22.48], [2.016, 9.945, 24.296], [3.462, 8.933, 20.271], [0.264, 3.55, 23.872], [3.906, 4.866, 16.035], [1.841, 5.67, 20.674], [3.75, -0.145, 18.96], [9.017, 0.887, 22.771], [0.262, 5.022, 22.482], [9.671, 3.422, 16.783], [3.846, 6.673, 16.854], [1.068, 9.931, 12.579], [9.201, 2.574, 14.871], [0.116, 9.445, 17.74], [4.269, -0.115, 16.324], [9.777, 3.162, 11.48], [7.461, 8.235, 12.396], [7.806, 8.954, 16.192], [8.827, 3.226, 19.795], [5.301, 2.568, 15.335], [0.705, 6.738, 14.372], [7.231, 4.233, 11.269], [6.841, 5.931, 16.149], [7.426, 5.641, 18.834], [4.23, 7.433, 13.291], [1.805, 3.222, 16.964], [3.497, 7.729, 15.14], [4.325, 2.308, 17.88], [1.843, 6.83, 17.147]]}, "run_times": ["melt and quench of 2 cells with the learned potential PET-MAD, 64 runs (164 atoms): 1,951 to 5,797 s each on 4 vCPUs (AMD EPYC, Intel Xeon).", "r²SCAN relaxation, 128 runs (164 atoms): 260 to 1,866 s each on 16 vCPUs (AMD EPYC, Intel Xeon).", "HSE06 single point, 4 runs (164 atoms): 632 to 1,075 s each on 16 vCPUs (AMD EPYC, Intel Xeon)."]}